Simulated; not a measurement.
{"formula": "HfTiO4", "space_group": "P-1", "property": "core-level binding energy in X-ray photoemission", "of": {"line": "O 1s"}, "method": {"name": "HSE06 without the valence electrons' spin–orbit coupling, with a core electron taken out of one atom in a supercell of 72 atoms, and the valence electrons relaxed (ΔSCF)", "program": "dft", "known_error": "In our tests without moments, this calculation in HSE06 missed 25 measured lines of B to Ti by 0.45 eV on average, mostly on the low side."}, "notes": ["The hole leaves the supercell charged. The DFT code adds 0.42 eV for its periodic images, with the electrons' permittivity of 5.0 to 5.6 that it gives in r²SCAN.", "Counted from the valence band's top, an energy tells as much of that top as of the atom's charge, and a spectrum that is counted from the Fermi level would lie higher.", "The sites of O are numbered as the structure lists them, and a value without a site is the mean over its atoms.", "The energies are the calculation's own, with no measured line to set their scale. In the supercell, the DFT code's search for a lower state of the electrons was off. Satellites, vibrations and surfaces are left out.", "The remaining notes are on the crystal's structure and ground state.", "In a wide-gap oxide of Ti, V, Nb, Ta, Mo or W, the gap in r²SCAN is typically 0 to 15% below the measured edge of absorption, by our tests."], "values": {"binding_energy_from_the_valence_band_top_eV": 526.34, "binding_energy_from_the_valence_band_top_by_site_eV": {"O1": 526.3, "O2": 526.33, "O3": 526.45, "O4": 526.29}, "counted_from": "the valence band's top"}, "structure": {"cell": {"a": 4.88, "b": 5.021, "c": 5.354, "alpha": 94.65, "beta": 92.22, "gamma": 94.22}, "sites": [["Hf", "2i", 0.0248, 0.2801, 0.2184], ["Ti", "2i", 0.473, 0.2427, 0.6911], ["O", "2i", 0.218, 0.0831, 0.8826], ["O", "2i", 0.2474, 0.5915, 0.0779], ["O", "2i", 0.2557, 0.524, 0.5628], ["O", "2i", 0.291, 0.0434, 0.3849]], "relaxed_in": "r²SCAN", "starting_structure": "an ordered model of a disordered alloy, made by putting other elements into a structure from the Materials Project or the Crystallography Open Database and relaxing it with the learned potential PET-OMat"}, "ground_state": {"method": "r²SCAN", "program": "dft", "energy_above_hull_meV_per_atom": 16, "magnetic_order": "none"}, "notes_on_the_results": {"notes": ["The same calculation in plain r²SCAN gives a mean of 527.72 eV. Part of that difference is the core's own, and alike in all of the element's crystals."]}, "run_times": {"this_property": ["HSE06 single point (12 atoms, 48 k-points): 16 s on 16 vCPUs (AMD EPYC).", "r²SCAN DFPT permittivity and Born charges with their ground state (12 atoms, 80 k-points, further k-points of its own for the field's response): 7 s on 16 vCPUs (AMD EPYC).", "pydefect, image-charge correction: 2 s on 4 vCPUs (AMD EPYC).", "HSE06 ΔSCF core-level binding energy from a ground state and a spin-polarised core-hole run, 4 runs (72 atoms, 8 k-points): 42 to 50 min each on 32 vCPUs (AMD EPYC), summing to 3.1 h.", "r²SCAN single point (12 atoms, 48 k-points): 7 s on 4 vCPUs (AMD EPYC).", "r²SCAN ΔSCF core-level binding energy from a ground state and a spin-polarised core-hole run, 4 runs (72 atoms, 8 k-points): 1.8 to 2.3 min each on 16 vCPUs (AMD EPYC), summing to 8.1 min.", "Together these used 102 vCPU-hours."]}}